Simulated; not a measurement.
{"formula": "LaIr2Al5", "space_group": "Immm", "property": "optical response and colour of a metal", "method": {"name": "r²SCAN", "program": "dft", "known_error": "In our tests on 21 metals, its reflectance near 633 nm missed the measured one by 4 percentage points in the median, but by 19 to 28 in copper, TiN and AuAl₂, and in an earlier test by 38 in VN."}, "notes": ["The spectrum is that of independent particles, without local fields or spin–orbit coupling. The free electrons' damping isn't calculated, but taken as 0.1 eV. The transitions between bands are smeared by 0.1 eV, and their lifetimes, which would smooth peaks and dips, are left out.", "A reflectance is a flat surface's at normal incidence, and the colour is that of its mirror reflection in daylight. They and ε are means over polarisations. The film is free-standing and has that mean ε, and the sunlight is AM1.5G. The sphere is far smaller than the wavelength, and a value for a range is a mean over photon energy.", "r²SCAN misplaces the f levels of La, so the transitions from or to them are unreliable.", "The lowest plasmon is taken as the first energy at which ε₁ rises through zero with an ε₂ under 2, or under 5 if that zero is sharp. The strongest peak of energy loss can lie far higher. Over 8 eV ε₁ often grazes zero, so the plasmon can be many eV wide, and another zero could have counted. Its energy hasn't been tested against measurement."], "values": {"unscreened_plasma_energy_of_free_electrons_eV": 4.82, "least_unscreened_plasma_energy_over_polarisations_eV": 3.87, "polarisation_of_plasmon_and_onset": "along a", "lowest_plasmon_eV": 15.46, "interband_onset_eV": null, "reflectance_percent": {"450 nm": 52, "550 nm": 51, "633 nm": 55, "650 nm": 57}, "permittivity_at_633_nm": {"ε1": -4.1, "ε2": 15}, "interband_ε2": {"0.5 eV": 41, "0.75 eV": 39, "1 eV": 31, "1.25 eV": 30, "1.5 eV": 23, "2 eV": 14, "3 eV": 10, "5 eV": 8.4}, "plasmonic_quality_−ε1/ε2_at_633_nm": 0.28, "colour_CIELAB": {"L*": 77, "a*": 1, "b*": 0, "C*": 1}, "sunlight_absorbed_by_an_opaque_piece_percent": 40, "daylight_through_a_10_nm_film_percent": 29, "width_of_hyperbolic_range_eV": 0.0, "absorption_of_a_small_sphere_in_water_um2_per_um3": {"400 to 700 nm": 20, "700 to 1350 nm": 5.5}, "mean_interband_ε2_from_800_to_2500_nm": 32}, "structure": {"cell": {"a": 4.094, "b": 7.296, "c": 9.926}, "sites": [["La", "2a", 0, 0, 0], ["Ir", "4j", 0.5, 0, 0.2613], ["Al", "2d", 0.5, 0, 0.5], ["Al", "8l", 0, 0.1878, 0.339]], "relaxed_in": "r²SCAN", "starting_structure": "a calculated one from the Open Quantum Materials Database"}, "ground_state": {"method": "r²SCAN", "program": "dft", "energy_above_hull_meV_per_atom": 45, "magnetic_order": "none"}, "notes_on_the_results": {"notes": ["The free electrons' plasma energy is 4.82 eV (5.5 along a, 3.9 along b and 4.9 along c). The plasmon is given for light polarised along a, where the crystal conducts best. That polarisation's ε₁ first rises through zero at 3.89 eV, but with an ε₂ of 7.6 that is too damped to count as a plasmon. The lowest zero that is sharp, or has little loss, is the plasmon at 15.46 eV.", "Up to 8 eV, the mean ε₂ of the transitions between bands has a local peak of 9.4 at 4.7 eV. For light polarised along a, the ε₂ of the transitions between bands is already over 1 at 0.3 eV, the lowest energy that is looked at, so no onset is given. A clear window, in which it stays under 1 just above the plasmon, is looked for only where the plasmon lies under 5 eV.", "At 633 nm, depending on the polarisation, it reflects 53% along a, 56% along b and 57% along c, a contrast of 4 points.", "The absorption of a small sphere of it in water has no strong, clear peak between 0.5 and 5 eV, but rises to 59 μm² per μm³ by 5 eV. The sphere's plasmon needs ε₁ near −3.5 and a small ε₂.", "From 4.09 eV to 5.44 eV, ε₁ is negative for one polarisation and positive for another, and that is the widest of several such stretches. But to count as hyperbolic it has to be larger in size than ε₂ in both, and no such range is 0.05 eV wide. Within that stretch it comes nearest at 4.73 eV, where ε is 0.07 + 8.4i along a, −1.8 + 8.3i along b and 2.5 + 11i along c."]}, "run_times": {"this_property": ["r²SCAN single point with independent-particle optics (8 atoms, 432 k-points, 216-point k-mesh for the optics, 98 bands, k·p interpolation between the k-points): 56 s on 4 vCPUs (AMD EPYC)."]}}